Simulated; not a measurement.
{"formula": "NaGdTiO4", "space_group": "Pbcm", "property": "electric field gradients and quadrupole couplings", "method": {"name": "r²SCAN", "program": "dft", "known_error": "In our tests on 74 crystals, none a known magnet or with a U, 83 quadrupole couplings lay typically 10% from the measured ones, but small ones can be far off, and in four salts with nearly degenerate d orbitals Fe's Mössbauer splittings were mostly 1.6 to 3 times too large."}, "notes": ["The gradients are for atoms at rest. Vzz is the tensor's principal value of largest size. A coupling is the size of eQVzz/h, for the isotope's tabulated quadrupole moment Q (Stone, IAEA, INDC(NDS)-0833, 2021). A site's number counts its element's sites in the structure's order.", "Spin–orbit coupling is left out, which can move the gradients at and beside Gd. In our tests it moved some heavy elements' by next to nothing, and Bi's in Bi₂Se₃ by over half.", "The gradient at Gd is less sure than the known error says: in our tests on three metals, Gd's was 0.4 to 1.6 times the measured one.", "The gradients are those of the magnetic state, whose order, uneven filling of the orbitals or slight distortion can give a site a gradient or an asymmetry that the structure's symmetry forbids. Where it makes a site's atoms differ, the largest is given. An NQR line leaves out the hyperfine field of that order, which would split it.", "The remaining notes are on the crystal's structure and ground state.", "In a wide-gap oxide of Ti, V, Nb, Ta, Mo or W, the gap in r²SCAN is typically 0 to 15% below the measured edge of absorption, by our tests.", "r²SCAN can choose the wrong magnetic order, or give one to a crystal that really has none."], "structure": {"cell": {"a": 12.571, "b": 5.353, "c": 5.252}, "sites": [["Na", "4d", 0.0854, 0.0016, 0.25], ["Gd", "4d", 0.3929, 0.0203, 0.25], ["Ti", "4d", 0.2329, 0.5073, 0.25], ["O", "4c", 0.2564, 0.25, 0], ["O", "4c", 0.7181, 0.25, 0], ["O", "4d", 0.0951, 0.5399, 0.25], ["O", "4d", 0.4334, 0.4417, 0.25]], "relaxed_in": "r²SCAN", "starting_structure": "a calculated one from the Materials Project"}, "values": {"sites": {"Na": {"Vzz_1e21_V_per_m2": -0.47, "asymmetry": 0.19, "Vzz_axis": "towards a neighbouring O", "isotope": "23Na", "quadrupole_coupling_size_MHz": 1.18, "highest_NQR_line_MHz": 0.596}, "Gd": {"Vzz_1e21_V_per_m2": -18.1, "asymmetry": 0.65, "isotope": "155Gd", "quadrupole_coupling_size_MHz": 555, "highest_NQR_line_MHz": 296}, "Ti": {"Vzz_1e21_V_per_m2": 1.66, "asymmetry": 0.62, "isotope": "49Ti", "quadrupole_coupling_size_MHz": 9.92, "highest_NQR_line_MHz": 2.04}, "O1": {"Vzz_1e21_V_per_m2": 1.88, "asymmetry": 0.16, "isotope": "17O", "quadrupole_coupling_size_MHz": 1.16, "highest_NQR_line_MHz": 0.347}, "O2": {"Vzz_1e21_V_per_m2": 1.69, "asymmetry": 0.09, "isotope": "17O", "quadrupole_coupling_size_MHz": 1.04, "highest_NQR_line_MHz": 0.313}, "O3": {"Vzz_1e21_V_per_m2": -1.68, "asymmetry": 0.15, "isotope": "17O", "quadrupole_coupling_size_MHz": 1.04, "highest_NQR_line_MHz": 0.311}, "O4": {"Vzz_1e21_V_per_m2": 2.0, "asymmetry": 0.74, "isotope": "17O", "quadrupole_coupling_size_MHz": 1.24, "highest_NQR_line_MHz": 0.342}}}, "ground_state": {"method": "r²SCAN", "program": "dft", "energy_above_hull_meV_per_atom": 13, "magnetic_order": "antiferromagnetic"}, "run_times": {"this_property": ["r²SCAN single point with electric field gradients (28 atoms, 100 k-points, spin-polarised): 74 s on 16 vCPUs (AMD EPYC)."]}}